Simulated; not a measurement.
{"fragment": "cyclo[C(CH3)(SiCl3)CHCHCHCH]", "formula": "SiC6H7Cl3", "face": "HfSi(210)", "about": "Part of a network of reactions for the thermal atomic layer deposition of HfSi on itself. The slab was cut from the crystal at rev-vdW-DF2's lattice (a = 6.878, b = 3.778, c = 5.234 Å), and is 6.0 Å thick, with its lowest 42% of atoms held and Si outermost. In rev-vdW-DF2 it had the lowest surface energy of 39 endings of 9 low-index faces that aren't polar, each in its smallest cell, at chemical potentials midway between those of the film's equilibria with its two neighbouring solids. In rev-vdW-DF2's tests of this slab with Cl, CO and an adatom, a finer k-mesh than the energies' moved an energy of adsorption by up to 0.004 eV (0.2%), a wider cell (where the site was the same) by 0.009 eV (0.5%), and more held layers by 0.07 eV (4.1%), where the percentages are of those energies' mean size.", "method": "Plane-wave PAW DFT. rev-vdW-DF2 made the structures and vibrations, from starts that learned potentials proposed, and r²SCAN+rVV10, optB88-vdW and RPBE are single points on those structures. optB88-vdW is close kin to rev-vdW-DF2, so their agreement shows little, and RPBE has no dispersion, so it binds large fragments too weakly. A star marks what is adsorbed. Each fragment is alone in its cell on a clean face, where a film that grows is crowded and rough. Energies are electronic, with no zero-point energy unless they say so. The slab is Hf48Si48, with its lowest 40 atoms held, in a cell of 2.14 nm² by 25 Å, with a dipole correction. Its k-mesh is 2×2 shifted for structures and 2×2 shifted for energies, which are extrapolated from a Gaussian smearing of 0.2 eV. Each energy had a search for lower electronic states. rev-vdW-DF2's also tested for a magnet, and the other methods have spin only where it found one. Free molecules and solids were relaxed in rev-vdW-DF2 too, in cells and meshes of their own, and each method has one cutoff for them and the slab. Atoms count as bonded within 1.22 times the sum of their covalent radii plus 0.1 Å, and hollows of different stacking aren't told apart. Wavenumbers are with the slab held still, so by the reduced mass the stretch of a bond to one of its atoms is too low, by up to about half where that atom is much the lighter.", "search": "The learned potential PET-MAD relaxed 112 starts, which were made by bringing the free molecule down onto the face, so a form that lies behind a barrier isn't among them. It then tried 96 changes to the lowest. Another learned potential relaxed 144 more starts. DFT relaxed 4 of the proposed structures.", "known_errors": ["Against 9 binding energies of H, O and small molecules on Ru, Rh and Ir, derived from measurements, the mean absolute error was 0.33 eV (29% of the mean size) in rev-vdW-DF2, 0.49 (43%) in r²SCAN+rVV10, 0.33 (29%) in optB88-vdW and 0.29 (25%) in RPBE. In rev-vdW-DF2, all of them were too strong. RPBE's error is mostly that of NH₃ and two alkanes, which it binds too weakly or not at all. In rev-vdW-DF2, 7 differences between them of over 0.2 eV (0.61 on average) were 25% off, and 100% had the right sign. So rev-vdW-DF2 missed our pass mark (0.2 eV and 25%, with differences under 50% off and 85% right in sign). Trends between faces are barely tested. No measured case had a halogen, a precursor or a large ligand, or was on Mo or a compound.", "A random 75 early fragments were searched again, about three times as hard and from another seed. In rev-vdW-DF2 that found a state over 0.1 eV lower (3% of a mean formation energy) in 6 of them, by at most 0.8 eV. The larger ones among them had had about 50 to 65 starts on PET-MAD, where later ones have 112."], "adsorption_energy_eV": {"reaction": "cyclo[C(CH3)(SiCl3)CHCHCHCH](g) → cyclo[C(CH3)(SiCl3)CHCHCHCH]*", "rev-vdW-DF2": -1.22, "r²SCAN+rVV10": -1.27, "optB88-vdW": -1.21, "RPBE": 0.38, "range": "1.65 eV, 162% of their mean size (0.06 eV without RPBE)", "signs": "differ, but only by RPBE's"}, "formation_energy_eV": {"reaction": "6 CH4(g) + SiH4(g) + 3 HCl(g) → cyclo[C(CH3)(SiCl3)CHCHCHCH]* + 12 H2(g)", "rev-vdW-DF2": 2.81, "r²SCAN+rVV10": 3.5, "optB88-vdW": 2.69, "RPBE": 5.75, "range": "3.06 eV, 83% of their mean size (0.81 eV without RPBE)", "signs": "agree"}, "desorption": {"about": "Whole, by detailed balance with an ideal gas, assuming that every collision sticks with no barrier, on 15 sites a nm². It may react sooner. The adsorbate's atoms vibrate harmonically on a rigid slab, with imaginary modes and those under 50 cm⁻¹ raised to that, which understates the entropy of what is loosely bound.", "°C": [200, 300, 400], "rev-vdW-DF2_zero_point_change_on_adsorbing_eV": -0.04, "free_energy_of_adsorption_at_10_Pa_eV": {"rev-vdW-DF2": [0.22, 0.53, 0.83], "r²SCAN+rVV10": [0.17, 0.48, 0.78], "optB88-vdW": [0.23, 0.54, 0.84]}, "log10_rate_constant_per_s": {"rev-vdW-DF2": [6.1, 8.3, 9.8], "r²SCAN+rVV10": [5.6, 7.9, 9.5], "optB88-vdW": [6.2, 8.4, 9.9], "range": [0.6, 0.5, 0.4]}, "unbound_at_this_structure_or_too_weakly_bound_for_a_rate_in": ["RPBE"]}, "in_rev-vdW-DF2": {"bonded": "C to 1 Si; C to 2 Hf; H to 1 Hf; C to 1 Hf (×2)", "bonds_to_the_slab_Å": {"C10–Si(s)": [1.97], "C12–Hf(s)": [2.54, 2.56], "H13–Hf(s)": [2.34], "C14–Hf(s)": [2.48], "C16–Hf(s)": [2.66]}, "own_bonds_Å": {"C1–C5": 1.53, "C5–Si6": 1.91, "Si6–Cl7": 2.06, "Si6–Cl8": 2.06, "Si6–Cl9": 2.05, "C5–C10": 1.56, "C10–C12": 1.52, "C12–C14": 1.44, "C5–C16": 1.52, "C14–C16": 1.39}, "bader_charge_e": -1.14, "bader_charges_e": {"C1": 0.0, "C5": -0.6, "Si6": 2.75, "Cl7": -0.73, "Cl8": -0.73, "Cl9": -0.73, "C10": -0.56, "C12": -0.36, "C14": -0.14, "C16": -0.18}, "work_function_eV": {"clean": 4.4, "with_it": 4.41}, "d_band_centre_of_the_bonded_atoms_when_clean_eV": 1.42, "largest_move_of_a_slab_atom_Å": 0.25, "wavenumbers_cm-1": "22 26 29 59 91 100 133 147 159 190 202 225 256 298 312 319 362 420 512 553 562 578 604 703 735 757 801 820 878 895 933 1005 1010 1029 1070 1108 1129 1185 1219 1313 1330 1394 1425 1426 2781 2785 2929 2968 3025 3098 3110", "poses_and_their_eV_above_it_on_the_structures_mesh": [["C to 1 Si; C to 2 Hf; H to 1 Hf; C to 1 Hf (×2)", 0.0], ["C to 1 Hf (×2)", 0.24], ["Cl to 1 Hf (×2); C to 1 Hf; H to 1 Hf (×2); C to 1 Hf and 1 Si", 0.28]], "structure_Å": "C1 0.00 0.00 2.52; H2 0.61 0.91 2.63; H3 -0.82 0.04 3.26; H4 -0.51 0.01 1.53; C5 0.82 -1.28 2.66; Si6 1.44 -1.34 4.46; Cl7 -0.13 -1.45 5.78; Cl8 2.54 0.36 4.86; Cl9 2.67 -2.95 4.80; C10 2.08 -1.43 1.74; H11 3.02 -1.05 2.18; C12 2.16 -2.91 1.38; H13 3.13 -3.45 1.45; C14 1.00 -3.54 1.94; H15 0.84 -4.62 1.96; C16 0.09 -2.58 2.38; H17 -0.87 -2.82 2.84; Si(s) 1.91 -0.52 0.00; Hf(s) 3.43 -3.10 -0.84; Hf(s) 0.23 -2.75 -0.27"}, "run_times": ["a search for a fragment's poses with the learned potential PET-MAD (113 atoms): 1,479 s on 16 vCPUs (Intel Xeon).", "relaxations with a learned potential, and not DFT (113 atoms): 29 s on one shared H100.", "rev-vdW-DF2 relaxation of a slab, 5 runs (96 to 113 atoms): 89 to 1,004 s each on 16 vCPUs (AMD EPYC, Intel Xeon).", "rev-vdW-DF2 single point on a slab, with a search for lower electronic states, 3 runs (96 to 113 atoms): 130 to 693 s each on 16 vCPUs (AMD EPYC, Intel Xeon).", "r²SCAN+rVV10 single point on a slab, with a search for lower electronic states, 2 runs (96 to 113 atoms): 299 to 327 s each on 16 vCPUs (AMD EPYC, Intel Xeon).", "optB88-vdW single point on a slab, with a search for lower electronic states, 2 runs (96 to 113 atoms): 125 to 138 s each on 16 vCPUs (AMD EPYC, Intel Xeon).", "RPBE single point on a slab, with a search for lower electronic states, 2 runs (96 to 113 atoms): 66 to 109 s each on 16 vCPUs (AMD EPYC, Intel Xeon).", "rev-vdW-DF2 force constants of an adsorbate by finite differences in the DFT code, 3 runs (113 atoms): 1,550 to 5,944 s each on 16 vCPUs (AMD EPYC, Intel Xeon)."]}